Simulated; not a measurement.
{"formula": "SrPdGe2Si", "space_group": "I4mm", "property": "relaxed structure and formation energy", "method": {"name": "r²SCAN", "program": "dft", "known_error": "On alloys and other crystals with few anions or none in our tests, it missed measured formation enthalpies by 0.05 eV per atom and volumes by 1.5% on average. Its competing phases and elements may have used any of our builds. Put on one zero, their energies agreed within 0.13 meV per atom in nine of ten, but about one magnetic run in fifty ended in another state."}, "notes": ["A learned potential took the relaxation's first steps, and DFT finished it. No distortion of lower symmetry was looked for, except any that an order of spins or orbitals brings, so the crystal may be unstable against one.", "The hull is built from a list of measured and predicted phases of these elements, in the same method. Most of those were relaxed by a learned potential and then loosely by DFT, which in a few left the potential's cell as it was.", "In our tests the cohesive energies of 22 transition metals missed by 0.4 eV per atom on average, and a compound carries its elements' errors in proportion.", "The states at the Fermi level are averaged over about 0.1 eV.", "Our list of phases has no other structure of this formula, so none was compared."], "structure": {"cell": {"a": 4.436, "c": 10.106}, "sites": [["Sr", "2a", 0, 0, 0], ["Pd", "2a", 0, 0, 0.3657], ["Ge", "4b", 0, 0.5, 0.245], ["Si", "2a", 0, 0, 0.6043]], "relaxed_in": "r²SCAN", "before_relaxation": {"source": "a calculated one from the Open Quantum Materials Database", "space_group": "I4mm", "cell": {"a": 4.474, "c": 10.207}, "sites": [["Sr", "2a", 0, 0, 0], ["Pd", "2a", 0, 0, 0.3659], ["Ge", "4b", 0, 0.5, 0.2441], ["Si", "2a", 0, 0, 0.6033]]}}, "values": {"formation_energy_eV_per_atom": -0.547, "energy_above_hull_meV_per_atom": 13, "cohesive_energy_eV_per_atom": 4.21, "band_gap_eV": 0.0, "states_at_fermi_level_per_eV_per_atom": 0.34, "unenhanced_sommerfeld_coefficient_mJ_per_K2_per_mol_of_atoms": 0.81, "density_g_per_cm3": 6.13, "volume_Å3_per_atom": 19.89, "magnetic_order": "none", "dimensions_of_bonding": 3, "is_polar": true, "nearest_neighbours_Å": {"Pd–Si": 2.41, "Pd–Ge": 2.53, "Sr–Si": 3.31}, "neighbours": {"Sr": "4 Si at 3.31 Å, 8 Ge (4 at 3.32 and 4 at 3.40 Å) and 4 Pd at 3.42 Å", "Pd": "1 Si at 2.41 Å, 4 Ge at 2.53 Å and 4 Sr at 3.42 Å", "Ge": "2 Pd at 2.53 Å, 2 Si at 2.63 Å, 4 Ge at 3.14 Å and 4 Sr (2 at 3.32 and 2 at 3.40 Å)", "Si": "1 Pd at 2.41 Å, 4 Ge at 2.63 Å and 4 Sr at 3.31 Å"}, "lowest_mixture_of_other_formulas": [{"formula": "SrPdGe3", "space_group": "I4mm", "share_of_atoms": 0.389, "formation_energy_eV_per_atom": -0.561, "structure_is_from": "the Materials Project"}, {"formula": "Sr2PdGe3", "space_group": "Fmmm", "share_of_atoms": 0.333, "formation_energy_eV_per_atom": -0.753, "structure_is_from": "Alexandria"}, {"formula": "SrPd6Si6", "space_group": "Ibam", "share_of_atoms": 0.144, "formation_energy_eV_per_atom": -0.627, "structure_is_from": "the Materials Project"}, {"formula": "Si", "share_of_atoms": 0.133}], "energy_above_that_mixture_meV_per_atom": 13}, "notes_on_the_results": {"notes": ["The formation energy is relative to fcc Sr (ferromagnetic in r²SCAN, unlike the real metal; the moments lower that metal by about 8 meV per Sr atom), fcc Pd (ferromagnetic in r²SCAN, unlike the real metal; the moments lower that metal by about 10 meV per Pd atom), diamond Ge and diamond Si.", "No moments survive from a start with parallel spins."]}, "run_times": {"relaxation_and_ground_state": ["The learned potential PET-MAD, first guess at the structure, which DFT may not use (5 atoms): 12 s on 4 vCPUs (AMD EPYC).", "r²SCAN single point, 4 runs (5 atoms): from 8 s (400 k-points, light settings) to 10 s (400 k-points, spin-polarised, light settings) on 4 vCPUs (AMD EPYC), summing to 38 s.", "r²SCAN relaxation (5 atoms, 400 k-points, 5 steps): 15 s on 4 vCPUs (AMD EPYC).", "r²SCAN single point with band energies (5 atoms, 512 k-points, bands at 199 k-points): 12 s on 4 vCPUs (AMD EPYC).", "Together these used 5.1 vCPU-minutes."]}}